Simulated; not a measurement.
{"formula": "Hf2As", "space_group": "Pnnm", "property": "relaxed structure and formation energy", "method": {"name": "r²SCAN", "program": "dft", "known_error": "On compounds other than oxides and halides in our tests, it missed measured formation enthalpies by 0.06 eV per atom and volumes by 1.6% on average. Its competing phases and elements may have used any of our builds. Put on one zero, their energies agreed within 0.13 meV per atom in nine of ten, but about one magnetic run in fifty ended in another state."}, "notes": ["A learned potential took the relaxation's first steps, and DFT finished it. No distortion of lower symmetry was looked for, except any that an order of spins or orbitals brings, so the crystal may be unstable against one.", "The values with spin–orbit coupling rest on a further run, with no atom moved. All the others leave it out.", "The hull is built from a list of measured and predicted phases of these elements, in the same method. Most of those were relaxed by a learned potential and then loosely by DFT, which in a few left the potential's cell as it was.", "In our tests the cohesive energies of 22 transition metals missed by 0.4 eV per atom on average, and a compound carries its elements' errors in proportion.", "The states at the Fermi level are averaged over about 0.1 eV.", "A label such as Hf1 counts that element's sites, in the structure's order.", "The formation energy is relative to hcp Hf and black As (not its usual form)."], "values": {"formation_energy_eV_per_atom": -0.904, "energy_above_hull_meV_per_atom": 0, "cohesive_energy_eV_per_atom": 6.1, "band_gap_eV": 0.0, "states_at_fermi_level_per_eV_per_atom": 0.51, "unenhanced_sommerfeld_coefficient_mJ_per_K2_per_mol_of_atoms": 1.19, "density_g_per_cm3": 12.23, "volume_Å3_per_atom": 19.54, "magnetic_order": "none", "formation_energy_with_spin_orbit_eV_per_atom": -0.906, "band_gap_with_spin_orbit_eV": 0.0, "states_at_fermi_level_with_spin_orbit_per_eV_per_atom": 0.52, "dimensions_of_bonding": 3, "is_polar": false, "nearest_neighbours_Å": {"Hf–As": 2.67}, "neighbours": {"Hf1": "3 As (1 at 2.77, 1 at 2.84 and 1 at 2.88 Å) and 11 Hf at 3.12 to 3.67 Å", "Hf2": "3 As (2 at 2.71 and 1 at 2.77 Å) and 11 Hf at 3.04 to 3.67 Å", "Hf3": "5 As (1 at 2.68, 2 at 2.73 and 2 at 2.74 Å) and 10 Hf at 3.14 to 3.67 Å", "Hf4": "4 As (2 at 2.73 and 2 at 2.80 Å) and 11 Hf (4 at 3.12 to 3.15 and 7 at 3.54 to 3.67 Å)", "Hf5": "4 As (1 at 2.67, 2 at 2.81 and 1 at 3.06 Å) and 11 Hf at 3.04 to 3.78 Å", "Hf6": "5 As (2 at 2.71, 2 at 2.73 and 1 at 3.00 Å) and 11 Hf at 3.18 to 3.67 Å", "As1": "8 Hf at 2.73 to 2.84 Å", "As2": "7 Hf at 2.67 to 2.77 Å", "As3": "9 Hf at 2.71 to 3.06 Å"}, "lowest_mixture_of_other_formulas": [{"formula": "Hf7As4", "space_group": "C2/m", "share_of_atoms": 0.733, "formation_energy_eV_per_atom": -0.951, "structure_is_from": "the Materials Project"}, {"formula": "Hf3As", "space_group": "C2/c", "share_of_atoms": 0.267, "formation_energy_eV_per_atom": -0.719, "structure_is_from": "the Materials Project"}], "energy_above_that_mixture_meV_per_atom": -14}, "structure": {"cell": {"a": 12.461, "b": 15.364, "c": 3.675}, "sites": [["Hf", "4g", 0.0257, 0.105, 0], ["Hf", "4g", 0.0848, 0.5746, 0], ["Hf", "4g", 0.3124, 0.7063, 0], ["Hf", "4g", 0.3468, 0.4774, 0], ["Hf", "4g", 0.3862, 0.9185, 0], ["Hf", "4g", 0.4009, 0.2428, 0], ["As", "4g", 0.0589, 0.2876, 0], ["As", "4g", 0.1897, 0.8495, 0], ["As", "4g", 0.2556, 0.0871, 0]], "relaxed_in": "r²SCAN", "before_relaxation": {"source": "a calculated one from the Materials Project", "space_group": "Pnnm", "cell": {"a": 12.56, "b": 15.516, "c": 3.665}, "sites": [["Hf", "4g", 0.0287, 0.1069, 0], ["Hf", "4g", 0.0834, 0.5756, 0], ["Hf", "4g", 0.3077, 0.7074, 0], ["Hf", "4g", 0.3486, 0.4782, 0], ["Hf", "4g", 0.3825, 0.9201, 0], ["Hf", "4g", 0.4073, 0.2447, 0], ["As", "4g", 0.0655, 0.29, 0], ["As", "4g", 0.186, 0.8504, 0], ["As", "4g", 0.2565, 0.087, 0]]}}, "notes_on_the_results": {"notes": ["Through its 3 to 5 As, each Hf shares a face with 0 to 1 Hf, edges with 3 to 11 Hf, and corners with 12 to 19 Hf (Hf–As–Hf 63 to 145°).", "Learned potentials relaxed some other structures of this formula and put them higher, and DFT didn't calculate them. The nearest is in space group C2/m, and is estimated to lie about 100 meV per atom higher.", "The relaxed crystal is itself among the listed phases, one from the Materials Project, and the Materials Project or the COD lists a sample in its space group.", "No lower state came from starting with parallel or opposed spins."]}, "run_times": {"relaxation_and_ground_state": ["The learned potential PET-MAD, first guess at the structure, which DFT may not use (36 atoms): 11 s on 4 vCPUs (AMD EPYC).", "r²SCAN single point, 17 runs: from 20 s (36 atoms, 72 k-points, light settings) to 3.0 min (36 atoms, 132 k-points) on 16 vCPUs, summing to 21 min.", "r²SCAN relaxation (36 atoms, 72 k-points, 6 steps): 46 s on 16 vCPUs (AMD EPYC).", "r²SCAN single point with band energies (36 atoms, 64 k-points, bands at 97 k-points): 2.1 min on 16 vCPUs (Intel Xeon).", "r²SCAN single point with density of states (36 atoms, 32 k-points, 256-point k-mesh for the density of states): 39 s on 16 vCPUs (AMD EPYC).", "r²SCAN+SOC single point with density of states (36 atoms, 32 k-points, 256-point k-mesh for the density of states): 5.5 min on 16 vCPUs (AMD EPYC).", "Together these used 8.0 vCPU-hours."]}}